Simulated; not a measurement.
{"formula": "CaCuO2", "space_group": "C2/m", "property": "refractive index and optical absorption", "method": {"name": "r²SCAN by independent particles, moved to HSE06's gap, without excitons, local fields, phonons or spin–orbit coupling", "program": "dft", "known_error": "We have no test on magnets, and in our tests on 54 other crystals with direct gaps over 1.2 eV, it missed the refractive index measured below the gap by 3% on average."}, "notes": ["The onsets share the error of HSE06's gap. In our tests on nine magnetic oxides of copper, HSE06's gap was always wider than the measured one, by 1.4 eV on average.", "The remaining notes are on the crystal's structure and ground state.", "r²SCAN can choose the wrong magnetic order, or give one to a crystal that really has none."], "caution": "Some of these results are doubtful; see the notes after them.", "values": {"refractive_index_at_long_wavelengths": 1.98, "electronic_permittivity": 3.91, "refractive_index_at_589_nm": 2.03, "refractive_index_at_589_nm_by_polarisation": {"at 20° from a": 1.85, "at 11° from c": 2.09, "along b": 2.15}, "birefringence_at_long_wavelengths": 0.258, "birefringence_at_589_nm": 0.306, "abbe_number": 22, "onset_of_direct_absorption_at_1_per_μm_eV": 3.94, "onset_above_band_gap_eV": 0.37, "onset_of_direct_absorption_at_10_per_μm_eV": 3.94, "direct_absorption_at_589_nm_per_μm": 0, "efficiency_of_an_ideal_solar_cell_0.5_μm_thick_by_direct_absorption_percent": 0.0}, "structure": {"cell": {"a": 6.349, "b": 2.988, "c": 6.008, "beta": 121.2}, "sites": [["Ca", "2a", 0, 0, 0], ["Cu", "2c", 0, 0, 0.5], ["O", "4i", 0.4381, 0, 0.2553]], "relaxed_in": "r²SCAN", "starting_structure": "a calculated one from the Alexandria database"}, "ground_state": {"method": "r²SCAN", "program": "dft", "energy_above_hull_meV_per_atom": 69, "magnetic_order": "antiferromagnetic"}, "notes_on_the_results": {"notes": ["Every transition is moved up by 2.13 eV, which makes the least direct gap 3.94 eV, as in HSE06. The band gap in HSE06 is 3.57 eV, and without phonons nothing is absorbed between the two.", "The transition across r²SCAN's least direct gap is weak: its Kane energy 2|p|²/m is 0.36 eV, as a mean over polarisations. No transition at that point up to 3.0 eV higher has a mean Kane energy of 1 eV. But absorption is strong just above that gap, so the transition across the least direct gap doesn't describe the edge.", "The polarisations' onsets lie close together: their spread, from where one reaches 1 per μm to where all do, is 0.01 eV.", "Up to 11 eV, the mean ε₂, smoothed by 0.1 eV, has peaks of 4.2 at 4.0 eV, 4.6 at 5.8 eV, 4.2 at 7.5 eV and 4.1 at 9.1 eV.", "The shift exceeds the gap that it corrects, so the strength of the absorption near the edge is uncertain. Where that absorption is strong, the index is uncertain too, even at long wavelengths. In a magnet one shift for all transitions is crude, and those within an ion's own shell, which colour many such crystals, are missing.", "The remaining notes are on the crystal's structure and ground state.", "Another structure of this formula, one from the Materials Project in space group P4/mmm, lies 61 meV per atom below the crystal.", "Without a U, the gap in r²SCAN of a compound with moments on an open d shell can be several times too narrow."]}, "run_times": {"this_property": ["HSE06 single point with band energies (8 atoms, 98 k-points, bands at 11 k-points, spin-polarised): 23 s on 16 vCPUs (AMD EPYC).", "r²SCAN single point with independent-particle optics (8 atoms, 405 k-points, 74 bands, k·p interpolation between the k-points, spin-polarised): 26 s on 16 vCPUs (AMD EPYC).", "r²SCAN single point with independent-particle optics (8 atoms, 405 k-points, 1 k-point for the optics, 22 empty bands, spin-polarised): 23 s on 16 vCPUs (AMD EPYC).", "Together these used 19 vCPU-minutes."]}}